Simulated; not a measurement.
{"series": "Al(N(CH3)2)2(CH3)* → Al(N(CH3)2)2* + CH3*, on the clean faces of conductors", "what_changes": "the face", "about": "These values are gathered from the members' own records, and the series may have further members that aren't given here. A pair of members is compared in the methods that have both. The methods disagree on it if two put it in opposite orders, each by more than any stated margin, and it's otherwise too close to tell if one is within that margin. Signs are counted likewise. A percentage is null where the mean size is within the margin. Agreement between methods doesn't show that they're right.", "quantities": [{"quantity": "the reaction's energy, in eV", "methods_and_checks": ["Plane-wave PAW DFT. rev-vdW-DF2 made the structures and vibrations, from starts that learned potentials proposed, and r²SCAN+rVV10, optB88-vdW and RPBE are single points on those structures. optB88-vdW is close kin to rev-vdW-DF2, so their agreement shows little, and RPBE has no dispersion, so it binds large fragments too weakly. A star marks what is adsorbed. Each fragment is alone in its cell on a clean face, where a film that grows is crowded and rough. Energies are electronic, with no zero-point energy unless they say so. Against 9 binding energies of H, O and small molecules on Ru, Rh and Ir, derived from measurements, the mean absolute error was 0.33 eV (29% of the mean size) in rev-vdW-DF2, 0.49 (43%) in r²SCAN+rVV10, 0.33 (29%) in optB88-vdW and 0.29 (25%) in RPBE. In rev-vdW-DF2, all of them were too strong. RPBE's error is mostly that of NH₃ and two alkanes, which it binds too weakly or not at all. In rev-vdW-DF2, 7 differences between them of over 0.2 eV (0.61 on average) were 25% off, and 100% had the right sign. So rev-vdW-DF2 missed our pass mark (0.2 eV and 25%, with differences under 50% off and 85% right in sign). Trends between faces are barely tested. No measured case had a halogen, a precursor or a large ligand, or was on Mo or a compound. In all 26 whole reactions that were checked against tabulated enthalpies (of metal halides, carbonyls and RuO₄), all four methods put the way from the gaseous precursor to the film too far uphill, by a mean 1.6 to 1.9 eV a molecule (47% to 57% of the mean size). Their spread doesn't show this error, and how it's shared among the steps is unknown."], "members": [{"member": "Al₃Ta(110)", "rev-vdW-DF2": 0.63, "r²SCAN+rVV10": 0.76, "optB88-vdW": 0.67, "RPBE": 0.38}, {"member": "Al₃Ti(110)", "rev-vdW-DF2": 0.33, "r²SCAN+rVV10": 0.41, "optB88-vdW": 0.36, "RPBE": 0.11}, {"member": "D0₂₃-ZrAl₃(110)", "rev-vdW-DF2": 0.27, "r²SCAN+rVV10": 0.35, "optB88-vdW": 0.31, "RPBE": 0.04}, {"member": "γ-TiAl(110)", "rev-vdW-DF2": 0.34, "r²SCAN+rVV10": 0.41, "optB88-vdW": 0.36, "RPBE": 0.12}], "agreement": {"margin": 0.05, "all methods but RPBE": {"on_each_member's_sign": {"agree": 4, "disagree": 0}, "on_each_pair's_order": {"agree": 3, "disagree": 0, "too_close_to_tell": 3}}, "all methods": {"on_each_member's_sign": {"agree": 3, "disagree": 0, "too_close_to_tell": 1}, "on_each_pair's_order": {"agree": 3, "disagree": 0, "too_close_to_tell": 3}}, "r²SCAN+rVV10 against rev-vdW-DF2": {"on_each_member's_sign": {"agree": 4, "disagree": 0}, "on_each_pair's_order": {"agree": 5, "disagree": 0, "too_close_to_tell": 1}, "mean_difference": 0.09, "mean_absolute_difference_as_percent_of_the_mean_size": 22.9, "mean_absolute_difference_in_changes_between_members_as_percent_of_their_mean_size": 16.5}, "optB88-vdW against rev-vdW-DF2": {"on_each_member's_sign": {"agree": 4, "disagree": 0}, "on_each_pair's_order": {"agree": 3, "disagree": 0, "too_close_to_tell": 3}, "mean_difference": 0.0325, "mean_absolute_difference_as_percent_of_the_mean_size": 8.3, "mean_absolute_difference_in_changes_between_members_as_percent_of_their_mean_size": 6.4}, "RPBE against rev-vdW-DF2": {"on_each_member's_sign": {"agree": 3, "disagree": 0, "too_close_to_tell": 1}, "on_each_pair's_order": {"agree": 5, "disagree": 0, "too_close_to_tell": 1}, "mean_difference": -0.23, "mean_absolute_difference_as_percent_of_the_mean_size": 58.6, "mean_absolute_difference_in_changes_between_members_as_percent_of_their_mean_size": 9.2}}}, {"quantity": "the barrier, as the rise from the reactants to the highest of them, the top and the products, in eV", "methods_and_checks": ["Plane-wave PAW DFT. rev-vdW-DF2 made the structures and vibrations, from starts that learned potentials proposed, and r²SCAN+rVV10, optB88-vdW and RPBE are single points on those structures. optB88-vdW is close kin to rev-vdW-DF2, so their agreement shows little, and RPBE has no dispersion, so it binds large fragments too weakly. A star marks what is adsorbed. Each fragment is alone in its cell on a clean face, where a film that grows is crowded and rough. Energies are electronic, with no zero-point energy unless they say so. Against 15 barriers of small molecules on Ru, Rh, Ir and NiAl, derived from measurements (three are those of functionals that match molecular beams, one of them RPBE), the mean absolute error was 0.41 eV (46% of the mean size) in rev-vdW-DF2, 0.50 (55%) in r²SCAN+rVV10, 0.35 (39%) in optB88-vdW and 0.16 (18%) in RPBE. On average rev-vdW-DF2 put the 7 from the gas 0.56 eV (77%) too low, the 5 splittings on the surface 0.29 eV (31%) too low and the 3 recombinations 0.28 eV (22%) too high. In rev-vdW-DF2, 29 differences between them of over 0.2 eV (0.87 on average) were 58% off, and 86% had the right sign. So rev-vdW-DF2 missed our pass mark (0.2 eV and 25%, with differences under 50% off and 85% right in sign). RPBE met it. Trends between faces are barely tested. No measured case had a halogen, a precursor or a large ligand, or was on Mo or a silicide. In all 26 whole reactions that were checked against tabulated enthalpies (of metal halides, carbonyls and RuO₄), all four methods put the way from the gaseous precursor to the film too far uphill, by a mean 1.6 to 1.9 eV a molecule (47% to 57% of the mean size). Their spread doesn't show this error, and how it's shared among the steps is unknown."], "members": [{"member": "Al₃Ta(110)", "rev-vdW-DF2": 1.11, "r²SCAN+rVV10": 1.18, "optB88-vdW": 1.18, "RPBE": 1.02}, {"member": "Al₃Ti(110)", "rev-vdW-DF2": 0.72, "r²SCAN+rVV10": 0.73, "optB88-vdW": 0.78, "RPBE": 0.68}, {"member": "D0₂₃-ZrAl₃(110)", "note": "In DFT a rough band between a minimum of the reactants and one of the products showed no saddle above both, so the top is the highest minimum on it.", "rev-vdW-DF2": 0.5, "r²SCAN+rVV10": 0.52, "optB88-vdW": 0.58, "RPBE": 0.43}, {"member": "γ-TiAl(110)", "note": "On a rigid slab the saddle has no imaginary mode, so its lowest one is left out of the rates.", "rev-vdW-DF2": 0.74, "r²SCAN+rVV10": 0.78, "optB88-vdW": 0.8, "RPBE": 0.76}], "agreement": {"margin": 0.05, "all methods but RPBE": {"on_each_member's_sign": {"agree": 4, "disagree": 0}, "on_each_pair's_order": {"agree": 5, "disagree": 0, "too_close_to_tell": 1}}, "all methods": {"on_each_member's_sign": {"agree": 4, "disagree": 0}, "on_each_pair's_order": {"agree": 5, "disagree": 0, "too_close_to_tell": 1}}, "r²SCAN+rVV10 against rev-vdW-DF2": {"on_each_member's_sign": {"agree": 4, "disagree": 0}, "on_each_pair's_order": {"agree": 5, "disagree": 0, "too_close_to_tell": 1}, "mean_difference": 0.035, "mean_absolute_difference_as_percent_of_the_mean_size": 4.6, "mean_absolute_difference_in_changes_between_members_as_percent_of_their_mean_size": 10.8}, "optB88-vdW against rev-vdW-DF2": {"on_each_member's_sign": {"agree": 4, "disagree": 0}, "on_each_pair's_order": {"agree": 5, "disagree": 0, "too_close_to_tell": 1}, "mean_difference": 0.0675, "mean_absolute_difference_as_percent_of_the_mean_size": 8.8, "mean_absolute_difference_in_changes_between_members_as_percent_of_their_mean_size": 3.8}, "RPBE against rev-vdW-DF2": {"on_each_member's_sign": {"agree": 4, "disagree": 0}, "on_each_pair's_order": {"agree": 5, "disagree": 0, "too_close_to_tell": 1}, "mean_difference": -0.045, "mean_absolute_difference_as_percent_of_the_mean_size": 7.2, "mean_absolute_difference_in_changes_between_members_as_percent_of_their_mean_size": 19.5}}}]}